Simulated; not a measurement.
{"material": "amorphous ZnSnO₃", "defect": "F in place of O", "method": "These results are calculated by density functional theory, in the hybrid HSE06 unless a key names another functional. The film is modelled by 6 periodic cells, with no surface, which were chosen from 8 for a low energy and a wide gap. First the learned potential PET-MAD-S 1.6 quenched them from the melt at about 60 K/ps, with springs to keep hot anions from pairing. r²SCAN then aged each by keeping whichever of over 100 local disturbances lowered it, and r²SCAN+rVV10 relaxed it to zero stress. Plain r²SCAN then relaxed its atoms once more. Each site is a random O atom of a cell. The film only relaxes about the defect, and isn't melted or annealed with it, so an impurity that was there during growth may be bonded otherwise. Our plane-wave PAW DFT code relaxed each charge at fixed volume and spin, first in r²SCAN (500 eV) from distorted starts and from the neighbouring charges' structures, and then in HSE06 (450 eV) from the best of those, at the k-point (¼, ¼, ¼), with Γ too for the band edges. Spin–orbit coupling and zero-point motion are left out. Charged cells have Kumagai and Oba's correction, and vertical levels that of Gake et al., both in our own code, with the film's dielectric constants from perturbation theory in r²SCAN, at Γ in one to three of its cells.", "known_error": "In our tests, mostly on vacancies, H and main-group guests in oxides and nitrides, a site's thermodynamic level in HSE06 moved by 0.05 eV in VASP at the same structures (root mean square), by 0.2 in a cell four times as large, and by 0.2 with 60% more starts, which moved a mean of six sites by 0.1. Most hardly moved, and a few by 1 eV or more. Those starts moved HSE06's vertical levels by 0.4 eV, and formation energies in both HSE06 and r²SCAN by 0.2, apart from two sites in Si₃N₄. Where we compared them, HSE06's gaps of such cells lay from about 1.5 eV under measured ones (SiO₂ and AlN) to about 1 over (Nb₂O₅), so whether a level near an edge is in a real film's gap isn't settled.", "check_against_measurements": "In HSE06, eleven vertical levels in amorphous oxides were 0.9 eV from measured absorption, photoemission and detrapping energies (root mean square), which misses our bar of 0.6, though an absorption also has the attraction that these leave out. The error in a change was 1.2 eV, against 2.1 for predicting none. HSE06's thermodynamic levels in two silicate glasses failed against redox potentials in melts: under 80% of pairs were in order, and changes were worse than predicting none. A melt compensates each charge and these cells don't, and the errors follow the defect's charge, by about 1 eV for each unit.", "definitions": "A level is the Fermi level at which two relaxed charges are equal in energy, whatever barrier lies between them. A vertical level keeps the atoms of its first charge, and has no attraction between electron and hole. Each method's edges are its own highest filled and lowest empty levels of the same cell with nothing added. They can be tail states, and they and the film's own traps can lie on the miscoordinated atoms that a fast quench leaves. U is the level at which a charge gains an electron less that at which it loses one. It is given only at sites where every carrier is on or beside the defect, so its mean needn't be the difference of the mean levels. A carrier counts as spread if under about half of it lies in a sphere of 15 atoms' volume. So small a cell can't hold a shallow, hydrogen-like state. A state with no unpaired electron is spin-restricted. Each method has its own state of each charge, which is the lowest that it found, except that one with a spread carrier has to be 0.7 eV lower to count, and one with a carrier trapped elsewhere 0.5 eV. Charges that weren't tried can be lower, as the film itself can trap further carriers. A bond is any contact within 0.45 Å of the covalent radii's sum that no third atom bridges at over 80°. Formation energies have the Fermi level at the method's own valence edge, and exchange atoms with F₂ molecules and O₂ molecules. They leave out what the glass itself gained, where undoing the defect shows a gain. An atom's spin or share is that in its Voronoi cell.", "charges_tried": ["+1", "0", "−1"], "site": "5 of 6", "place_angstrom": [1.65, 11.0, 6.86], "bonds_of_the_O_that_was_there_in_r2scan": "Zn at 1.95, Sn at 2.04, Sn at 2.07 Å", "the_host_cells_atoms_by_number_of_bonds_in_r2scan": {"O": {"3": 44, "4": 19}, "Sn": {"5": 6, "6": 15}, "Zn": {"3": 1, "4": 15, "5": 5}}, "structure_before_relaxing_made_from_the_r2scan_host": {"lattice_angstrom": [[10.829, -0.054, -0.116], [-0.051, 10.991, 0.168], [-0.115, 0.17, 10.831]], "positions_angstrom": {"O1": [5.59, 1.34, 6.99], "O2": [10.02, 7.13, 3.83], "O3": [5.53, 1.42, 10.45], "O4": [0.97, 8.15, 5.74], "O5": [3.1, 6.61, 8.19], "O6": [7.96, 2.64, 5.92], "O7": [8.58, 5.85, 9.74], "O8": [3.0, 1.12, 8.79], "O9": [9.78, 3.94, 2.46], "O10": [4.75, 8.95, 3.37], "O11": [2.29, 5.01, 5.63], "O12": [2.45, 0.02, 1.31], "O13": [3.14, 5.42, 10.56], "O14": [0.18, 4.65, 10.52], "O15": [4.3, 9.68, 7.27], "O16": [6.32, 9.38, 0.71], "O17": [3.99, 10.98, 5.03], "O18": [8.86, 8.48, 10.56], "O19": [10.04, 9.82, 4.89], "O20": [0.06, 1.63, 1.02], "O21": [8.53, 11.06, 10.57], "O22": [6.7, 10.26, 5.08], "O23": [7.37, 0.75, 2.51], "O24": [5.36, 3.75, 1.13], "O25": [0.18, 2.15, 6.53], "O26": [10.34, 6.23, 1.42], "O27": [4.1, 4.98, 3.24], "O28": [10.47, 1.85, 9.08], "O29": [9.43, 8.11, 7.89], "O30": [7.02, 9.9, 8.58], "O31": [8.67, 6.55, 5.96], "O32": [-0.08, 9.27, 1.86], "O33": [9.08, 0.14, 7.23], "O34": [9.76, 4.13, 7.56], "O35": [1.73, 3.93, 8.41], "O36": [1.72, 7.09, 3.13], "O37": [7.68, 6.02, 1.39], "O38": [1.74, 1.89, 4.02], "O39": [0.34, 10.25, 9.75], "O40": [8.08, 3.14, 0.38], "O41": [8.03, 9.15, 2.89], "O42": [6.97, 3.7, 3.3], "O43": [9.81, 1.39, 3.95], "O44": [5.64, 7.29, 9.68], "O45": [4.26, 2.4, 3.42], "O46": [1.15, 7.55, 10.08], "O47": [1.65, 4.16, 2.46], "O48": [5.39, 4.43, 5.74], "O49": [2.81, 2.67, 11.07], "O50": [6.69, 6.54, 3.9], "O51": [7.55, 2.42, 8.59], "O52": [7.12, 5.17, 7.52], "O53": [5.1, 3.88, 8.73], "O54": [4.78, 6.73, 1.62], "O55": [3.26, 2.58, 6.41], "O56": [4.83, 0.5, 1.97], "O57": [1.57, 10.34, 3.98], "O58": [0.53, 6.11, 7.54], "O59": [10.59, 4.4, 4.78], "O60": [3.67, 9.74, 10.33], "O61": [3.77, 7.46, 5.21], "O62": [6.07, 7.85, 6.53], "Sn63": [9.12, 9.78, 8.98], "Sn64": [6.37, 3.23, 7.13], "Sn65": [3.69, 0.75, 10.75], "Sn66": [3.3, 4.15, 1.37], "Sn67": [0.3, 5.53, 3.24], "Sn68": [3.69, 3.75, 4.83], "Sn69": [9.11, 6.01, 7.84], "Sn70": [0.68, 4.13, 6.64], "Sn71": [3.1, 0.59, 3.19], "Sn72": [9.31, 4.73, 0.6], "Sn73": [6.05, 5.35, 2.4], "Sn74": [2.3, 6.93, 6.41], "Sn75": [0.51, 0.6, 5.14], "Sn76": [6.04, 2.21, 2.37], "Sn77": [6.69, 6.14, 5.83], "Sn78": [0.55, 8.67, 3.74], "Sn79": [3.68, 0.59, 6.79], "Sn80": [4.95, 9.14, 5.39], "Sn81": [1.51, 5.75, 9.39], "Sn82": [6.21, 10.0, 2.59], "Sn83": [9.23, 2.17, 7.5], "Zn84": [6.58, 10.94, 10.15], "Zn85": [8.8, 9.61, 1.2], "Zn86": [7.02, 11.01, 6.89], "Zn87": [3.4, 3.05, 8.45], "Zn88": [4.63, 5.74, 9.18], "Zn89": [8.48, 10.83, 4.2], "Zn90": [3.67, 7.14, 3.21], "Zn91": [6.38, 3.17, 10.1], "Zn92": [0.3, 2.49, 2.72], "Zn93": [9.81, 8.19, 5.99], "Zn94": [5.59, 8.6, 8.3], "Zn95": [10.76, 7.73, 0.39], "Zn96": [8.34, 7.21, 2.96], "Zn97": [9.13, 1.87, 10.69], "Zn98": [0.98, 0.76, 8.34], "Zn99": [8.88, 3.23, 4.21], "Zn100": [0.57, 10.82, 0.89], "Zn101": [7.39, 7.23, 10.49], "Zn102": [1.99, 9.17, 9.72], "Zn103": [4.83, 8.13, 0.33], "Zn104": [0.9, 2.86, 10.41], "F105": [1.65, 11.0, 6.86]}}, "gap_in_hse06_ev": 2.44, "gap_in_r2scan_ev": 1.25, "levels": [{"charges": "+1/0", "above_valence_edge_in_hse06_ev": null, "below_conduction_edge_in_hse06_ev": null, "notes_on_hse06": ["Here there is no value, as a carrier is spread over the cell at charge 0."]}, {"charges": "0/−1", "above_valence_edge_in_hse06_ev": null, "below_conduction_edge_in_hse06_ev": null, "notes_on_hse06": ["Here there is no value, as a carrier is spread over the cell at charge 0."]}, {"charges": "+1/−1", "above_valence_edge_in_hse06_ev": 3.08, "below_conduction_edge_in_hse06_ev": -0.64, "notes_on_hse06": ["Here it lies above the conduction edge, so charge −1 is at best metastable.", "Here a carrier lies mainly on the film's atoms beyond the defect's first neighbours at charge −1, in a trap that the film has anyway or that the defect made."]}], "states_in_hse06": [{"charge": "+1", "unpaired_electrons": 0, "lowest_of_the_charges_tried_at_fermi_levels": "throughout the gap", "formation_energy_in_hse06_ev": -3.23, "formation_energy_in_r2scan_ev": -2.33, "correction_included_in_hse06_ev": 0.13, "bonds_of_the_added_F": "Zn at 2.14, Sn at 2.16, Sn at 2.25 Å", "unpaired_electrons_tried_in_either_method": [0], "starts": {"HSE06": 1, "r²SCAN": 6}, "largest_force_ev_per_angstrom": 0.01, "relaxed_positions_of_atoms_that_moved_over_0.15_angstrom": {"O25": [0.27, 2.02, 6.58], "Sn79": [3.84, 0.65, 6.81]}}, {"charge": "0", "unpaired_electrons": 1, "carriers": "some spread over the cell", "bonds_of_the_added_F": "Zn at 2.13, Sn at 2.16, Sn at 2.27 Å", "atoms_with_most_spin": [{"atom": "Sn68", "spin": 0.04, "from_the_added_atom_angstrom": 4.7, "bonds": "O at 2.02, O at 2.02, O at 2.02, O at 2.04, O at 2.05 Å"}], "other_minima": [{"uncorrected_energy_over_this_in_hse06_ev": 0.75, "unpaired_electrons": 1, "carriers": "some trapped elsewhere in the film"}], "unpaired_electrons_tried_in_either_method": [1], "starts": {"HSE06": 6, "r²SCAN": 9}, "largest_force_ev_per_angstrom": 0.009, "relaxed_positions_of_atoms_that_moved_over_0.15_angstrom": {"O25": [0.27, 2.02, 6.58], "Sn79": [3.84, 0.64, 6.82]}}, {"charge": "−1", "unpaired_electrons": 0, "carriers": "some trapped elsewhere in the film", "formation_energy_in_hse06_ev": 2.94, "correction_included_in_hse06_ev": 0.11, "bonds_of_the_added_F": "Zn at 2.01, Sn at 2.06 Å", "trapped_pairs": [{"what": "a pair of electrons", "mainly_on": [{"atom": "Sn79", "share": 0.33, "from_the_added_atom_angstrom": 2.9, "bonds": "O at 2.07, O at 2.08, O at 2.10, O at 2.27 Å"}]}], "other_minima": [{"uncorrected_energy_over_this_in_hse06_ev": -0.18, "unpaired_electrons": 0, "carriers": "some spread over the cell"}, {"uncorrected_energy_over_this_in_hse06_ev": 0.57, "unpaired_electrons": 2, "carriers": "some away from the defect"}], "unpaired_electrons_tried_in_either_method": [0, 2], "starts": {"HSE06": 3, "r²SCAN": 17}, "largest_force_ev_per_angstrom": 0.022, "relaxed_positions_of_atoms_that_moved_over_0.15_angstrom": {"O1": [5.66, 1.41, 6.82], "O3": [5.37, 1.37, 10.34], "O7": [8.74, 5.87, 9.72], "O8": [2.41, 1.61, 9.62], "O12": [2.49, -0.29, 1.48], "O13": [3.14, 5.09, 10.52], "O17": [3.82, 10.89, 5.08], "O45": [4.42, 2.33, 3.8], "O46": [1.26, 7.49, 10.22], "O47": [1.66, 4.3, 2.54], "O49": [2.93, 2.39, 12.19], "O55": [3.17, 2.71, 6.4], "O57": [1.47, 10.43, 4.04], "Sn65": [3.62, 0.73, 11.0], "Sn68": [3.77, 3.86, 4.94], "Sn71": [3.05, 0.73, 3.22], "Sn75": [0.37, 0.63, 5.08], "Sn76": [6.01, 2.22, 2.58], "Zn92": [0.39, 2.59, 2.66], "F105": [1.03, 10.64, 6.92]}}]}